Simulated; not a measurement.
{"material": "amorphous Ge₂₉Sb₁₉Si₁₃Se₃₉", "family": "selector and phase-change alloys", "design": {"base": "Se", "second": "Si", "second_percent": 13, "third": "Ge", "third_percent": 29, "fourth": "Sb", "fourth_percent": 19}, "nominal_atomic_percent": {"Ge": 29.0, "Sb": 19.0, "Se": 39.0, "Si": 13.0}, "method": "A learned potential (a NEP) cooled 6 melts of about 100 atoms (starting temperature 1200 K) at 0.7 K/ps, under 0.3 GPa, and another, PET-MAD, annealed them. r²SCAN+rVV10 then relaxed each glass's atoms and volume at 0 K. The melts were cooled under a load, which was chosen to bring six trial glasses near their measured densities. So fast a quench leaves more disorder than a real glass has, and the composition may really crystallise or unmix. The cells were relaxed in r²SCAN+rVV10 at one k-point, without spin, first by VASP and then more tightly by our DFT code, which moved a cell's atoms by up to 0.07 Å. The density, the neighbours, the spectrum and HSE06's levels are our DFT code's, of the cells as it left them. The moduli, the formation energy and any dielectric constant are VASP's, of the cells as VASP had left them. A cell counts as relaxed if no force is over 0.15 eV/Å. A learned potential proposes how the ions follow a strain or a field, and directions in which it slides are pinned. That can leave one cell's modulus a fifth too high. The moduli are Voigt's averages, an upper bound. Neighbours are counted within 0.4 Å of the sum of their covalent radii but not across four-membered rings, and their means are over the atoms. The mean bond length averages each kind of bond's median. The formation energy is from the elements' crystals and molecules, whose runs had their own cutoff and k-meshes, with no correction. The electrons' responses are plain r²SCAN's. The spectrum is our DFT code's, of independent electrons on a 2×2×2 mesh, with the empty bands raised by HSE06's shift. Tauc's line is fitted where α is 100,000 to 400,000 per cm. The index is at 1550 nm, from that spectrum alone. The index leaves out the defects' absorption, below the Tauc gap or under 0.25 eV in r²SCAN. From that cut up to the foot of the range of Tauc's fit, or to 0.2 eV above the cut if that is higher, ε₂ is capped by a curve of Tauc's form, (1 − cut/E)², which is scaled to meet the spectrum there, so that ε₂ falls to zero with no step. That shape is a choice. The index's standard error holds the cut and the cap still. A nearly gapless cell's index can be a fifth from the others'. In plain r²SCAN the mean gap of the cells is 0.42 eV at Γ, but 0.28 eV on the spectrum's mesh, so a gap at Γ can overstate a cell's band gap.", "check_against_measurements": {"summary": "Against measurements on chalcogenide films and glasses, this method's mean error, and its root-mean-square error in a change, were: density 3% low and 4% (32 cases, and 1 with no value); Young's modulus 14% low and 20% (32 cases); index 7% high and 11% (18 cases); dielectric constant κ 4% high and 24% (8 cases, and 2 with no value); Tauc gap 22% low and 29% (27 cases). Over amorphous materials of all sorts, they were 1% high and 2% for 50 bond lengths, and 1% high and 13% for 53 coordination numbers. Between like materials the Tauc gap did no better than predicting no change. There were too few cases to judge dielectric constant κ. No formation energy or thermal conductivity was compared. The check didn't have the cap on the spectrum, or our DFT code's relaxation, spectra and levels, so the errors with those are untested.", "properties": {"density": {"bar": "met", "least_change_taken_as_resolved": "10%"}, "Young's modulus": {"bar": "missed, with an error in a change of 20%, against a bar of 13% and 44% for predicting no change", "least_change_taken_as_resolved": "22%"}, "refractive index": {"bar": "missed, with an error in a change of 11%, against a bar of 3.5% and 22% for predicting no change", "least_change_taken_as_resolved": "13%"}, "mean bond length": {"bar": "missed, with an error in a change of 2.7% among films, against a bar of 2% and 22% for predicting no change", "least_change_taken_as_resolved": "4%"}, "mean coordination number": {"bar": "missed, with an error in a change of 13% (15% among films), against a bar of 10% and 69% for predicting no change", "least_change_taken_as_resolved": "17%"}}, "failed": {"Tauc gap, between like materials": "an error in a change of 29%, against a bar of 9% and 24% for predicting no change"}}, "density_g_per_cm3": {"mean": 4.618, "standard_error": 0.055, "cells": 6}, "youngs_modulus_gpa": null, "refractive_index": null, "tauc_gap_ev": {"mean": 0.788, "standard_error": 0.056, "cells": 6}, "mean_coordination": {"mean": 3.057, "standard_error": 0.013, "cells": 6}, "mean_bond_length_angstrom": {"mean": 2.498, "standard_error": 0.004, "cells": 6}, "formation_energy_ev_per_atom": {"mean": -0.103, "standard_error": 0.004, "cells": 6}, "reuss_lower_bound_on_youngs_modulus_gpa": null, "neighbours": {"Ge": {"Ge": {"number": 1.448, "median_distance_angstrom": 2.48}, "Sb": {"number": 0.983, "median_distance_angstrom": 2.693}, "Se": {"number": 1.178, "median_distance_angstrom": 2.446}, "Si": {"number": 0.201, "median_distance_angstrom": 2.412}}, "Sb": {"Ge": {"number": 1.5, "median_distance_angstrom": 2.693}, "Sb": {"number": 1.123, "median_distance_angstrom": 2.901}, "Se": {"number": 0.43, "median_distance_angstrom": 2.632}, "Si": {"number": 0.132, "median_distance_angstrom": 2.619}}, "Se": {"Ge": {"number": 0.876, "median_distance_angstrom": 2.446}, "Sb": {"number": 0.209, "median_distance_angstrom": 2.632}, "Si": {"number": 1.034, "median_distance_angstrom": 2.291}}, "Si": {"Ge": {"number": 0.449, "median_distance_angstrom": 2.412}, "Sb": {"number": 0.192, "median_distance_angstrom": 2.619}, "Se": {"number": 3.103, "median_distance_angstrom": 2.291}, "Si": {"number": 0.256, "median_distance_angstrom": 2.357}}}, "spectrum": {"note": "Near and below the gap it includes the defect states that so fast a quench leaves. There one cell's transition can dominate, and so coarse a mesh can exaggerate it. Points that those lowest transitions dominate are left out.", "photon_energy_ev": [0.8, 1.3, 1.8, 2.3, 2.8, 3.3, 3.8], "epsilon_2": [2.812, 4.069, 5.957, 8.315, 10.188, 11.451, 11.535]}, "each_cells_hse06_gap_between_levels_at_gamma_ev": [0.484, 0.663, 0.819, 0.469, 0.527, 0.793], "hse06_shift_of_the_spectrum_ev": 0.299, "each_cells_refractive_index": [null, 3.479, 3.322, 3.802, 3.73, 3.574], "notes_on_the_results": {"why_null": "Values of refractive_index and each_cells_refractive_index that aren't known to be sound are left out. Values of youngs_modulus_gpa and reuss_lower_bound_on_youngs_modulus_gpa that aren't known to be sound are left out.", "remarks": ["Cell 1 gave no response to a field. As VASP had left it, its gap in r²SCAN is under 0.25 eV on the spectrum's finer mesh, which is too narrow for a finite field, and its response is left out.", "Cell 2 gave no response to a field. As VASP had left it, its gap in r²SCAN is under 0.25 eV on the spectrum's finer mesh, which is too narrow for a finite field, and its response is left out.", "Cell 4 gave no response to a field. As VASP had left it, its gap in r²SCAN is under 0.25 eV, which is too narrow for a finite field.", "HSE06's highest filled and lowest empty levels at Γ may be a defect's.", "HSE06's shift is how much further apart it puts the six levels on each side of the gap, on average, than r²SCAN does.", "Tauc's line is fitted to the cells' mean r²SCAN spectrum of independent electrons, raised by HSE06's shift, where α is 100,000 to 400,000 cm⁻¹.", "The cells that have a spectrum have a mean density of 4.618 g/cm³."]}, "run_times": ["melt and quench on a learned NEP in LAMMPS, and an anneal on PET-MAD-S 1.6, 6 runs (97 to 103 atoms): 2,066 to 2,221 s each on 4 vCPUs (AMD EPYC).", "r²SCAN+rVV10 relaxation in our DFT code, 6 runs (97 to 103 atoms): 60 to 116 s each on 8 vCPUs (AMD EPYC).", "r²SCAN optical spectrum and HSE06 levels in our DFT code, 6 runs (97 to 103 atoms): 91 to 240 s each on 16 vCPUs (AMD EPYC)."]}